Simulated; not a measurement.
{"property": "hyperfine couplings of a paramagnetic defect, as ESR and ENDOR would see them", "host": "rock-salt MgO", "formula": "MgO", "defect": "Zn on a site of Mg", "symbol": "Zn_Mg", "charge": 1, "spin_S": "1/2", "method": "Every coupling is calculated by DFT, and not measured, in the plane-wave PAW program VASP 6.6.1 (a patched build), with the tensors as in Szász, Hornos, Marsman and Gali (Phys. Rev. B 88, 075202). Each is under its method's name: the screened hybrid HSE06; DD-PBE0, an unscreened hybrid with a share of 1/ε∞ = 0.333 of exact exchange (with ε∞ from r²SCAN in our DFT code); the meta-GGA r²SCAN; or the GGA PBEsol. With less exact exchange a trapped carrier tends to spread further. The cell has 160 sites, on r²SCAN's lattice from our DFT code, with the Γ point alone, a cutoff of 405 eV and the PAW files Mg_pv, O and Zn_GW. The starting structure and the spin came from an earlier search over sites, shapes and spins, in r²SCAN and HSE06 in our DFT code. That state was first relaxed more tightly in HSE06 in that program. HSE06 relaxed it at that spin, aiming at forces under 0.05 eV/Å. Each method was then made self-consistent at that one structure and spin, from HSE06's orbitals. The contact term includes VASP's perturbative term for the core's polarisation at O, which VASP finds with a GGA's potential in every method. It leaves out the frozen core's polarisation at Mg and Zn. The calculation is scalar-relativistic, with no spin–orbit coupling, and so has no g shift and no orbital term. It has no vibrations either. Nuclear spins, moments and abundances are from EasySpin's table, after Stone (IAEA INDC(NDS)-0658 and 0650). For Zn the quadrupole moment is from Stone's later table (INDC(NDS)-0833).", "lab_check": "For nuclei other than transition-metal guests' own, the method passed its check against 73 measured couplings of 45 centres: HSE06's median error in a coupling's size was 7%, with 65 within 30%. DD-PBE0's was 7%, r²SCAN's 10% and PBEsol's 19%. HSE06's median error in 16 measured quadrupole couplings' sizes was 8%, and 58 of 71 centres had the point group of their source's model. Signs weren't checked, and many of the measured values were read from abstracts or from others' tables. Another 8 measured centres have no finished calculation.", "known_error": "In tests in HSE06 on a few centres, the largest coupling of the atom with the most spin changed by up to 7% in a cell twice as large (5 centres, in SiC, AlN, Si₃N₄ and HfO₂), by up to 3% with a higher cutoff and finer grids (9 centres), and by under 1% when relaxed further (10). In the first two of those tests, weaker couplings changed by up to 11% and 6%. All of those were at the Γ point. For five more centres in smaller cells of InGaZnO₄, In₂O₃ and ZnO, three of them at a mean-value point, the higher cutoff and finer grids changed none by over 4%. In narrower gaps the spin reaches further, and the errors are larger: for Se⁺ in Si, in PBEsol, 512 sites on a mesh changed the nearest Si's coupling by about 20%, and a weaker one by over a factor of two. Each PAW file was tested on a few small radicals or free ions, against all-electron X2C in PySCF in the same functional, with the coupling's operator by our own code. Each isotope below has VASP's error in a for the worst test with s-like spin, and for the worst with pure p or d spin, whose a comes from polarisation alone, where there was such a test. Those errors are percentages of the all-electron HSE06 value, and a positive one lies on the side away from zero. With p or d spin, much of r²SCAN's and PBEsol's difference from HSE06 in a is this error in the core's treatment, so b and the atoms' spins compare the functionals more fairly. The field gradients weren't tested in that way. Quadrupole couplings of B, Zn, Ga, Ge and In may be somewhat off. Searching 47 defects again, with three times the random moves, found a state that was over 0.1 eV lower at 5 of their 154 stable charges (3%), all in oxides.", "definitions": "Couplings are for H = S·A·I, with the state's whole spin S, and include the sign of the isotope's magnetic moment. The isotropic part a is the contact term. The axial part b is half of the dipolar principal value of largest size, so an axial tensor has a + 2b along its axis and a − b across it. At g = 2, 28.0 MHz splits a line by 1 mT. Vzz is the electric field gradient's principal value of largest size, and η is |Vxx − Vyy|/|Vzz|. In the methods other than HSE06, b and Vzz are from the principal values whose axes lie nearest to HSE06's. An atom's spin is the net spin, in electrons, of all the space that is nearer to it than to any other atom, so a vacancy's is shared among its neighbours. The parts by angular momentum are those within its PAW sphere, which misses much of a diffuse orbital and can take in some of a neighbour's. Places are in Å from the defect's middle. They and the axes are in the Cartesian frame of the primitive cell below. A small v is a vacancy.", "notes": ["In PBEsol a level is partly filled, or a filled one lies above an empty one, so there the state isn't a gapped ground state at this spin.", "The a of Zn is rough here, as it leaves out the core's polarisation. VASP's term for that is 16% of it in r²SCAN and 28% of it in PBEsol.", "The energy changes little in HSE06 as the spin is shared otherwise among its atoms, so a real centre may share it otherwise, or show an average."], "structure_in_HSE06": {"in_words": "One Zn lies on a 6-fold site of Mg, with 6 O at 2.04 to 2.14 Å.", "atoms_as_element_x_y_z_spin": ["Zn 0.00 0.00 0.00 0.11", "O 0.00 0.00 -2.04 0.20", "O 0.00 0.00 2.04 0.20", "O 2.04 0.00 0.00 0.20", "O -2.04 0.00 0.00 0.20", "O 0.00 2.14 0.00 -0.01", "O 0.00 -2.14 0.00 -0.01"]}, "spin_on_all_atoms_by_element": {"HSE06": {"Mg": -0.02, "O": 0.91, "Zn": 0.11}, "DD-PBE0": {"Mg": -0.02, "O": 0.91, "Zn": 0.11}, "r²SCAN": {"Mg": -0.01, "O": 0.89, "Zn": 0.12}, "PBEsol": {"Mg": 0.0, "O": 0.89, "Zn": 0.12}}, "isotopes": {"⁶⁷Zn": {"I": "5/2", "γ/2π_MHz/T": 2.669, "Q_barn": 0.122, "natural_abundance_percent": 4.1, "tests_on_radicals": {"with s-like spin": {"all_electron_a_in_HSE06_MHz": 577, "VASP's_error_percent": {"HSE06": -2, "r²SCAN": -1, "PBEsol": 0}}, "VASP's_error_in_b_in_HSE06_percent": 3}}, "¹⁷O": {"I": "5/2", "γ/2π_MHz/T": -5.774, "Q_barn": -0.0256, "natural_abundance_percent": 0.038, "tests_on_radicals": {"with s-like spin": {"all_electron_a_in_HSE06_MHz": -275, "VASP's_error_percent": {"HSE06": 3, "r²SCAN": 15, "PBEsol": 6}}, "with pure p spin": {"all_electron_a_in_HSE06_MHz": -58.8, "VASP's_error_percent": {"HSE06": 5, "r²SCAN": 69, "PBEsol": 19}}, "VASP's_error_in_b_in_HSE06_percent": 2}}, "²⁵Mg": {"I": "5/2", "γ/2π_MHz/T": -2.608, "Q_barn": 0.199, "natural_abundance_percent": 10.0, "tests_on_radicals": {"with s-like spin": {"all_electron_a_in_HSE06_MHz": -177, "VASP's_error_percent": {"HSE06": 0, "r²SCAN": -6, "PBEsol": 0}}, "VASP's_error_in_b_in_HSE06_percent": 1}}}, "about_the_shells": "No symmetry was imposed on the runs. The approximate point group has those of the crystal's operations that keep the nearby atoms within 0.07 Å (0.2 Å in a flexible network, if its bonds match), and the main spins and their couplings within 15%, in HSE06 or on a mesh if one was run. Spins and tensors are averaged over it, since the supercell and its k-point often have less symmetry than the defect. Where they split like nuclei by more than that, the group found is too low. A shell is the nuclei of one element that lie about as far from the defect's middle and whose principal values match within about 5% of the largest, by symmetry or by chance. Its values are their mean, and its place, neighbours and axis are those of one of them. Only the defect's own atoms, those with the most spin and the most strongly coupled are given, and none that lies nearly as close to the defect's image in the next cell. The values are for one frozen structure, whose spin can be gathered on fewer atoms than ESR finds. A real centre that hops or tunnels between like distortions shows their average, and one on another of the host's sites may differ.", "approximate_point_group": "D4h", "shells": [{"nucleus": "⁶⁷Zn", "count": 1, "role": "the defect's own", "place_Å": "0.00 0.00 0.00", "from_the_nearest_atom_with_the_most_spin_Å": 2.04, "neighbours": "6 O at 2.04 to 2.14 Å", "spin_on_each_atom": {"HSE06": 0.112, "DD-PBE0": 0.107, "r²SCAN": 0.124, "PBEsol": 0.116}, "spin_in_its_sphere_in_HSE06": {"s": -0.02, "p": -0.021, "d": 0.156}, "isotropic_a_MHz": {"HSE06": -84.1, "DD-PBE0": -100, "r²SCAN": -55.7, "PBEsol": -28.1}, "axial_b_MHz": {"HSE06": -17.0, "DD-PBE0": -17.3, "r²SCAN": -16.6, "PBEsol": -14.3}, "principal_values_in_HSE06_MHz": [-118, -67.0, -67.0], "axis_of_b_in_HSE06": "0.00 1.00 0.00", "quadrupole_coupling_eQVzz/h_MHz": {"HSE06": -20.0, "DD-PBE0": -20.7, "r²SCAN": -18.7, "PBEsol": -14.0}, "η_in_HSE06": 0.0}, {"nucleus": "¹⁷O", "count": 4, "role": "the one with the most spin in HSE06", "place_Å": "2.04 0.00 0.00", "neighbours": "1 Zn at 2.04 Å and 5 Mg at 2.12 to 2.21 Å", "spin_on_each_atom": {"HSE06": 0.195, "DD-PBE0": 0.206, "r²SCAN": 0.165, "PBEsol": 0.135}, "spin_in_its_sphere_in_HSE06": {"s": 0.004, "p": 0.168}, "isotropic_a_MHz": {"HSE06": -21.7, "DD-PBE0": -25.5, "r²SCAN": -27.4, "PBEsol": -11.9}, "core's_part_of_a_in_HSE06_MHz": 26.9, "axial_b_MHz": {"HSE06": -31.9, "DD-PBE0": -34.0, "r²SCAN": -26.7, "PBEsol": -20.9}, "principal_values_in_HSE06_MHz": [-85.6, 10.3, 10.1], "axis_of_b_in_HSE06": "1.00 0.00 0.00", "quadrupole_coupling_eQVzz/h_MHz": {"HSE06": -5.58, "DD-PBE0": -5.82, "r²SCAN": -4.87, "PBEsol": -4.2}, "η_in_HSE06": 0.02}, {"nucleus": "¹⁷O", "count": 2, "place_Å": "0.00 -2.14 0.00", "from_the_nearest_atom_with_the_most_spin_Å": 2.96, "neighbours": "5 Mg at 2.09 to 2.10 Å and 1 Zn at 2.14 Å", "spin_on_each_atom": {"HSE06": -0.007, "DD-PBE0": -0.009, "r²SCAN": -0.005, "PBEsol": 0.001}, "spin_in_its_sphere_in_HSE06": {"s": -0.001, "p": -0.005}, "isotropic_a_MHz": {"HSE06": 6.97, "DD-PBE0": 8.36, "r²SCAN": 5.19, "PBEsol": 2.52}, "core's_part_of_a_in_HSE06_MHz": -0.87, "axial_b_MHz": {"HSE06": 0.47, "DD-PBE0": 0.6, "r²SCAN": 0.27, "PBEsol": -0.24}, "principal_values_in_HSE06_MHz": [7.91, 6.5, 6.5], "axis_of_b_in_HSE06": "0.00 1.00 0.00", "quadrupole_coupling_eQVzz/h_MHz": {"HSE06": -1.07, "DD-PBE0": -1.05, "r²SCAN": -1.09, "PBEsol": -1.13}, "η_in_HSE06": 0.0}, {"nucleus": "¹⁷O", "count": 8, "place_Å": "0.00 2.09 -4.19", "from_the_nearest_atom_with_the_most_spin_Å": 3.0, "neighbours": "6 Mg at 2.09 to 2.12 Å", "spin_on_each_atom": {"HSE06": 0.009, "DD-PBE0": 0.007, "r²SCAN": 0.013, "PBEsol": 0.014}, "spin_in_its_sphere_in_HSE06": {"p": 0.008}, "isotropic_a_MHz": {"HSE06": -0.54, "DD-PBE0": -0.54, "r²SCAN": -1.52, "PBEsol": -0.48}, "core's_part_of_a_in_HSE06_MHz": 1.24, "axial_b_MHz": {"HSE06": -1.55, "DD-PBE0": -1.3, "r²SCAN": -2.23, "PBEsol": -1.89}, "principal_values_in_HSE06_MHz": [-3.63, 1.01, 1.0], "axis_of_b_in_HSE06": "0.00 0.73 -0.68", "quadrupole_coupling_eQVzz/h_MHz": {"HSE06": -0.31, "DD-PBE0": -0.28, "r²SCAN": -0.38, "PBEsol": -0.31}, "η_in_HSE06": 0.53}, {"nucleus": "¹⁷O", "count": 8, "place_Å": "4.19 0.00 -2.09", "from_the_nearest_atom_with_the_most_spin_Å": 3.0, "neighbours": "6 Mg at 2.08 to 2.12 Å", "spin_on_each_atom": {"HSE06": 0.007, "DD-PBE0": 0.006, "r²SCAN": 0.009, "PBEsol": 0.01}, "spin_in_its_sphere_in_HSE06": {"p": 0.006}, "isotropic_a_MHz": {"HSE06": -0.44, "DD-PBE0": -0.48, "r²SCAN": -0.96, "PBEsol": -0.29}, "core's_part_of_a_in_HSE06_MHz": 1.04, "axial_b_MHz": {"HSE06": -1.33, "DD-PBE0": -1.18, "r²SCAN": -1.6, "PBEsol": -1.36}, "principal_values_in_HSE06_MHz": [-3.11, 0.91, 0.87], "axis_of_b_in_HSE06": "0.74 0.00 -0.67", "quadrupole_coupling_eQVzz/h_MHz": {"HSE06": -0.26, "DD-PBE0": -0.25, "r²SCAN": -0.27, "PBEsol": -0.21}, "η_in_HSE06": 0.46}, {"nucleus": "²⁵Mg", "count": 4, "place_Å": "4.25 0.00 0.00", "from_the_nearest_atom_with_the_most_spin_Å": 2.21, "neighbours": "6 O at 2.07 to 2.21 Å", "spin_on_each_atom": {"HSE06": 0.003, "DD-PBE0": 0.003, "r²SCAN": 0.003, "PBEsol": 0.003}, "spin_in_its_sphere_in_HSE06": {"s": -0.001, "d": 0.001}, "isotropic_a_MHz": {"HSE06": 1.27, "DD-PBE0": 1.31, "r²SCAN": 0.8, "PBEsol": 0.44}, "axial_b_MHz": {"HSE06": -0.26, "DD-PBE0": -0.27, "r²SCAN": -0.22, "PBEsol": -0.18}, "principal_values_in_HSE06_MHz": [1.53, 1.52, 0.76], "axis_of_b_in_HSE06": "1.00 0.00 0.00", "quadrupole_coupling_eQVzz/h_MHz": {"HSE06": 4.5, "DD-PBE0": 4.62, "r²SCAN": 4.24, "PBEsol": 3.61}, "η_in_HSE06": 0.08}, {"nucleus": "²⁵Mg", "count": 4, "place_Å": "2.12 0.00 -2.11", "from_the_nearest_atom_with_the_most_spin_Å": 2.12, "neighbours": "6 O at 2.08 to 2.12 Å", "spin_on_each_atom": {"HSE06": -0.004, "DD-PBE0": -0.004, "r²SCAN": -0.003, "PBEsol": -0.002}, "spin_in_its_sphere_in_HSE06": {"s": -0.001, "p": -0.001}, "isotropic_a_MHz": {"HSE06": 1.17, "DD-PBE0": 1.22, "r²SCAN": 1.05, "PBEsol": 0.9}, "axial_b_MHz": {"HSE06": 0.07, "DD-PBE0": 0.07, "r²SCAN": 0.06, "PBEsol": 0.06}, "principal_values_in_HSE06_MHz": [1.32, 1.14, 1.06], "axis_of_b_in_HSE06": "0.00 1.00 0.00", "quadrupole_coupling_eQVzz/h_MHz": {"HSE06": -1.04, "DD-PBE0": -1.1, "r²SCAN": -0.83, "PBEsol": -0.59}, "η_in_HSE06": 0.48}, {"nucleus": "²⁵Mg", "count": 8, "place_Å": "-2.10 -2.14 0.00", "from_the_nearest_atom_with_the_most_spin_Å": 2.14, "neighbours": "6 O at 2.08 to 2.14 Å", "spin_on_each_atom": {"HSE06": -0.001, "DD-PBE0": -0.001, "r²SCAN": -0.001, "PBEsol": -0.001}, "isotropic_a_MHz": {"HSE06": 0.45, "DD-PBE0": 0.45, "r²SCAN": 0.45, "PBEsol": 0.43}, "axial_b_MHz": {"HSE06": -0.08, "DD-PBE0": -0.08, "r²SCAN": -0.07, "PBEsol": -0.06}, "principal_values_in_HSE06_MHz": [0.53, 0.52, 0.29], "axis_of_b_in_HSE06": "0.43 0.90 0.00", "quadrupole_coupling_eQVzz/h_MHz": {"HSE06": 1.62, "DD-PBE0": 1.69, "r²SCAN": 1.44, "PBEsol": 1.18}, "η_in_HSE06": 0.33}], "agreement_between_methods": {"about": "Each is against HSE06. The overlap is 1 − Σ|s − s′|/Σ(|s| + |s′|) over all atoms, and is 1 where their spins are the same. The counts and the mean are over the shells above that have a principal value of 5 MHz or more in HSE06, and the mean is of the changes' sizes, in the principal value whose axis lies nearest to that of HSE06's largest.", "DD-PBE0": {"overlap_of_the_atoms'_spins": 0.96, "shells_with_the_same_sign_of_a": "3 of 3", "same_strongest_shell": true, "mean_change_in_the_largest_principal_value_percent": 15}, "r²SCAN": {"overlap_of_the_atoms'_spins": 0.89, "shells_with_the_same_sign_of_a": "3 of 3", "same_strongest_shell": true, "mean_change_in_the_largest_principal_value_percent": 19}, "PBEsol": {"overlap_of_the_atoms'_spins": 0.77, "shells_with_the_same_sign_of_a": "3 of 3", "same_strongest_shell": true, "mean_change_in_the_largest_principal_value_percent": 54}}, "host_crystal": {"space_group": "Fm-3m", "primitive_cell_Å": ["2.1019 -2.1019 0.0000", "-2.1019 0.0000 -2.1019", "2.1019 2.1019 0.0000"], "supercell_matrix": [[1, 4, 5], [-1, -2, 3], [3, -2, -1]], "nearest_image_Å": 12.6}, "run_times": ["a rough start in PBEsol or PBEsol+U, an HSE06 relaxation, and the couplings in HSE06 and then in the three other methods, in VASP (160 atoms): 4,690 s on 16 vCPUs (Intel Xeon)."]}